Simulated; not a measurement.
{"formula": "ZnGaCrO4", "space_group": "Imma", "property": "refractive index and optical absorption", "method": {"name": "r²SCAN+U by independent particles, moved to HSE06's gap, without excitons, local fields, phonons or spin–orbit coupling", "program": "dft", "known_error": "We have no test on magnets, and in our tests on 54 other crystals with direct gaps over 1.2 eV, it missed the refractive index measured below the gap by 3% on average."}, "notes": ["In a magnet one shift for all transitions is crude, and those within an ion's own shell, which colour many such crystals, are missing.", "The onsets share the error of HSE06's gap. In our tests on 44 magnetic insulators of 3d metals, HSE06 missed the measured gap, mostly an edge of absorption, by 0.7 eV on average, and was usually too wide.", "The remaining notes are on the crystal's structure and ground state.", "In our tests on oxides, the gap in r²SCAN with a U missed measured ones by 0.5 eV on average, and was about as often too wide as too narrow.", "r²SCAN+U can choose the wrong magnetic order, or give one to a crystal that really has none."], "caution": "Some of these results are doubtful; see the notes after them.", "values": {"refractive_index_at_long_wavelengths": 1.98, "electronic_permittivity": 3.92, "refractive_index_at_589_nm": 2.02, "refractive_index_at_589_nm_by_polarisation": {"along a": 2.0, "along b": 2.03, "along c": 2.02}, "birefringence_at_long_wavelengths": 0.024, "birefringence_at_589_nm": 0.027, "abbe_number": 38, "onset_of_direct_absorption_at_1_per_μm_eV": 4.99, "onset_above_band_gap_eV": 0.61, "onset_of_direct_absorption_at_10_per_μm_eV": 5.49, "direct_absorption_at_589_nm_per_μm": 0, "efficiency_of_an_ideal_solar_cell_0.5_μm_thick_by_direct_absorption_percent": 0.0}, "structure": {"cell": {"a": 5.895, "b": 5.868, "c": 8.363}, "sites": [["Zn", "4e", 0, 0.25, 0.6248], ["Ga", "4c", 0.25, 0.25, 0.25], ["Cr", "4a", 0, 0, 0], ["O", "8h", 0, 0.023, 0.2383], ["O", "8i", 0.2288, 0.25, 0.0129]], "relaxed_in": "r²SCAN+U (U = 1 eV on Cr)", "starting_structure": "a calculated one from the Alexandria database"}, "ground_state": {"method": "r²SCAN+U", "program": "dft", "energy_above_hull_meV_per_atom": 4, "magnetic_order": "antiferromagnetic"}, "notes_on_the_results": {"notes": ["Every transition is moved up by 1.28 eV, which makes the least direct gap 4.44 eV, as in HSE06. The band gap in HSE06 is 4.38 eV, and without phonons nothing is absorbed between the two.", "The transition across r²SCAN+U's least direct gap is forbidden or nearly so: its Kane energy 2|p|²/m is under 0.01 eV. The first transition at that point whose mean Kane energy is 1 eV or more lies 0.86 eV higher.", "Direct absorption that is under 1 per μm, but can still matter in a thick piece, begins at the least direct gap of 4.44 eV.", "Some polarisation reaches 1 per μm at 4.97 eV, and at 5.06 eV all of them do, a spread of 0.09 eV. By axis, it is first reached at 4.97 eV along a, 5.06 eV along b and 5.03 eV along c.", "Up to 11 eV, the mean ε₂, smoothed, has a peak of 5.1 at 7.2 eV.", "The order of its spins splits polarisations that the given structure makes alike, so the spread of the onsets is unsure, and the birefringence may owe something to that order."]}, "run_times": {"this_property": ["HSE06 single point with band energies (28 atoms, 24 k-points, bands at 3 k-points, spin-polarised): 59 s on 16 vCPUs (AMD EPYC).", "r²SCAN+U single point with independent-particle optics, 2 runs (28 atoms, 192 k-points, spin-polarised): 66 s (1 k-point for the optics, 61 empty bands) and 48 min (90 empty bands) on 16 vCPUs (AMD EPYC).", "Together these used 13 vCPU-hours."]}}